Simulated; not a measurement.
{"title": "A matched pair for the selective deposition of HfO₂: HfCp₂Cl₂, with aniline as the inhibitor, on Ru(0001) and on HfO₂", "precursor": "HfCp₂Cl₂ [dichlorobis(cyclopentadienyl)hafnium]", "inhibitor": "aniline", "co-reactant": "H₂O [water]", "series": ["Selective deposition: each precursor, after aniline, on two surfaces. The first is bare Ru(0001), and the second is amorphous HfO₂ with 6.7 OH per nm²", "Selective deposition: HfCp₂Cl₂ [dichlorobis(cyclopentadienyl)hafnium], after each inhibitor, on two surfaces. The first is bare Ru(0001), and the second is amorphous HfO₂ with 6.7 OH per nm²"], "method": "Plane-wave PAW DFT, on periodic slabs. Learned potentials quenched any glass and proposed the poses and paths, and r²SCAN+rVV10 refined the lowest, so it gives the structures, bond lengths and charges. The other functionals' energies are single points on those structures, with hybrids only where the slab has a gap. A lower pose or path may exist, and only a few sorts of first reaction were searched. On a layer those were up to three sorts at what is left of the surface, and one attack on the inhibitor.", "known_errors": "Such calculations failed our test of whether they predict a measured selectivity. A kinetic rule, which we fixed beforehand, turned their energies into a call of growth on one surface, on the other, or with no selectivity. It was right for 22 of 50 published cases (44%), where always saying “no selectivity” is right for 25. Of the 25 selective cases it got 6 and had 3 backwards, and it called 9 of the other 25 selective. Where all the functionals agreed it was right for 19 of 38. On 24 further cases it got 11, as does that same guess. This tests the slabs, the energies and that rule together, and says nothing of any one energy's accuracy. The simpler comparisons of rates that are given here weren't tested themselves, and neither they nor the methods' agreement should be read as a forecast of whether or where a film grows. Each surface is one small, ideal patch, which is taken to stay as it is. A rate is that of the most reactive site that was found, however scarce, so a face with few such sites can seem as reactive as one with many. Steps, grain boundaries, dirt, later reactions, the precursor's decomposition in the gas and the growth of nuclei are left out, so a ratio of first steps' rates isn't a film's selectivity. This method's transition states missed our check against measurements: r²SCAN+rVV10 put 18 of 19, mostly of small molecules on silicon and metals, lower against the gas than experiments do, and was off by 0.38 eV on average (76% of their mean size, or 3.7 decades in a rate at 250 °C), and rev-vdW-DF2 by 0.30 eV (59%). A second check judged r²SCAN+rVV10's mean errors by pass marks that we fixed beforehand. Its measurements are mostly of small molecules, and its desorptions mostly of weakly bound ones, near 200 K. The 55 free-energy barriers to desorption from metals were 22% off, mostly too high, which passes, but is no better than guessing one value for all (rev-vdW-DF2 was 30% off, mostly too low, and misses). Without Au and Ag r²SCAN+rVV10's error is 32%, which would miss. The 31 on bare oxides and graphite were 18% off, which passes (rev-vdW-DF2 was 29% off, and misses). The 20 prefactors of desorption were 1.5 decades off, mostly too high, which only just passes, but is no better than guessing one value for all. The 16 free-energy barriers to a first reaction on metals were 26% off, mostly too low, which misses (rev-vdW-DF2 was 26% off, mostly too low, and misses). The 14 free-energy barriers to a layer's decomposition on metals were 51% off, mostly too high, which misses, and is no better than guessing one value for all (rev-vdW-DF2 was 50% off, and misses). The worst was four times too high, in a perfect layer that left its fragments no free site, and 3 more layers gave no value. The 10 chances that a precursor reacts at a collision were 4.2 decades off, too high in 8, which misses, and is no better than guessing one value for all (rev-vdW-DF2 was 4.0 decades off, too high in 8, and misses). About half of those references are our estimates from the dose that saturates a face, whereas the calculation is for its best site. The 12 chances that H₂ or CH₄ reacts at a collision with a metal were 1.6 decades off, too high in 12, which passes (rev-vdW-DF2 was 1.0 decades off, too high in 10, and passes). The 43 full layers' densities were 27% off, which misses. On metals the outcome was right for 42 of 43 molecules that react on heating, and 18 of 27 that leave whole, which misses. Another 5 of its slowest cases hadn't ended. No rate was checked for a precursor of Mo, Ru or Hf, on a native oxide, or for any precursor on a layer.", "definitions": "Energies are electronic ones, in eV, with no zero-point term. A binding energy, a top and a reaction energy count from the surface and the molecule apart, and are negative where they lie lower. A reaction's top is its highest saddle, or what stands in for one, and its products may lie higher still. Its barrier is that top above the whole molecule's bound state, as it's given. No barrier was searched between that state and the gas or a path's start, so the desorption barrier is taken as the binding's size. A reaction's values are those of the site where its path was followed, and its product may lie lower at another. A table of the fastest reaction's rates takes each method's own fastest at each temperature. But on a layer each reaction's way in from the gas was followed too, and gives the top where it's the harder step. A layer's loss counts from the intact layer, with any co-reactant apart. It's that of one of the better-held molecules, so a weaker one may go sooner, and the last ones later. A method that has no value for it is given r²SCAN+rVV10's in the fates. Those and the uptakes are a freshly dosed layer's, before any co-reactant. A star marks what is bound to the surface, and ·H a molecule or ligand that has taken up a hydrogen.", "rates": {"about": "Rates are by transition-state theory, from each named method's energies on r²SCAN+rVV10's structures, with a value for each temperature. The spread is the range of the methods' logarithms. rev-vdW-DF2 and optB88-vdW are close kin, so their agreement shows little. Gases are ideal, with their translation, rigid rotation, symmetry number and spin. Calculated vibrations are r²SCAN+rVV10's harmonic ones, of the whole molecule and of the surface's light atoms that it engages. A small imaginary one counts as real, and any under 50 cm⁻¹ is raised to that. Estimated vibrations come from a rule of ours, which turns a gas's rigid motions into soft vibrations and is fitted to calculated ones, so their prefactors are only typical ones. On 919 calculated states, most of them outside that fit, it misses the free energy's thermal part by 12% on average (about 13-fold in a rate at 280 °C), and by far more with bulky ligands, so it's shifted to match a like calculated state where there is one. For a bulky precursor that is bonded or reacting on an insulator's layer, that shift instead comes from fits of ours to how tightly its structure is held, made on about 4,000 calculated states. With each face left out in turn, they miss those states' thermal part by 5% on average (about threefold in a rate at 250 °C). They're less sure in the most crowded states, and at a top that is no saddle. On a conductor's layer the same fits are used, and are less sure, since they were made on insulators. They're corrected there by half of their mean miss on the clean face, for that precursor or else for others. Every site is taken to cover 0.2 nm², to match the calculated one, to ignore its neighbours and to trap each molecule that strikes it while it's empty. Desorption follows from that by detailed balance. “At once” marks a constant over kT/h, about 10¹³ s⁻¹, where this theory fails and no spread is given. A reaction's rate is how fast an unreacted site is converted for good, if that were its only reaction. A product can fall back until its by-product leaves, or until a further step uses it up, which is assumed to take a second. Only the time that a site spends unreacted is counted, so a rate can exceed that step's. A reaction with no barrier, whose product lies below the bound molecule, is taken straight from the gas, with no wait as that molecule, so its rate is an upper limit. A layer's group that leaves as a molecule counts as lost only once it's in the gas. An H atom that splits off an arriving molecule on a metal is assumed not to return. The rate includes the wait for a molecule, so it can't exceed the collisions, and methods that all reach that limit may still differ on the barrier. Tunnelling, other conformers and a weakly bound molecule's free gliding are left out, so the spread isn't the whole error. These are single steps on an ideal face, and not rates of growth.", "celsius": [150, 250, 350], "pressures_Pa": {"precursor": 10, "inhibitor": 100, "co-reactant": 100}}, "surfaces": {"Ru(0001)": {"is": "bare Ru(0001)", "work_function_eV": {"r²SCAN+rVV10": 5.15}}, "HfO₂": {"is": "amorphous HfO₂ with 6.7 OH per nm²", "note": "This is one patch of 1.2 nm² of one glass, whose sites differ from each other and from other patches'.", "slab's_band_edges_from_the_vacuum_eV": {"r²SCAN+rVV10": {"highest_filled": -5.69}, "HSE06-D3(BJ)": {"highest_filled": -6.39, "lowest_empty": -1.07}}}}, "precursor_on_the_clean_surfaces": {"HfO₂": {"cell": "1.19 nm², 105 atoms before the gas, 1×1 k-points and 540 eV", "whole_molecule": {"held_by": "1 hydrogen bond between its Cl and the face's H", "shortest_distances_Å": {"its Cl to the face's H": 2.49}, "bader_charge_of_the_bound_molecule_e": 0.0, "binding_energy_eV": {"r²SCAN+rVV10": -1.34, "rev-vdW-DF2": -1.17, "ωB97M-V": -1.51}, "vibrations": "calculated", "desorption": {"log10_prefactor_per_second_at_250_C": 17.6, "log10_rate_constant_per_second": {"r²SCAN+rVV10": [2.9, 5.8, 7.7], "rev-vdW-DF2": [5.0, 7.4, 9.0], "optB88-vdW": [1.0, 4.2, 6.3], "HSE06-D3(BJ)": [2.3, 4.8], "ωB97M-V": [0.9, 6.3]}}}, "fastest_reaction_by_r²SCAN+rVV10_at_250_C": {"equation": "O–H* + HfCp₂Cl₂ → O–Hf(C₅H₅)₂Cl* + HCl", "sort": "exchange of its Cl with the face's O–H", "lengths_at_its_top_Å": {"O–H, parting": 2.23, "Hf–O, forming": 1.94}, "reaction_energy_with_the_by_product_in_the_gas_eV": {"r²SCAN+rVV10": -0.27, "rev-vdW-DF2": -0.13, "optB88-vdW": -0.38, "HSE06-D3(BJ)": -0.49, "ωB97M-V": -0.35, "spread": "0.36 eV (133%)"}, "desorption_barrier_of_the_by_product_eV": {"r²SCAN+rVV10": 0.51, "rev-vdW-DF2": 0.46, "optB88-vdW": 0.53, "HSE06-D3(BJ)": 0.53, "ωB97M-V": 0.43, "spread": "0.10 eV (20%)"}, "vibrations": "calculated", "log10_prefactor_per_second_at_250_C": 13.4}, "other_reactions": [{"equation": "HfCp₂Cl₂ → Hf(C₅H₅)₂Cl* + Cl*", "doubts": ["Some of these results are doubtful; see the notes after them."], "r²SCAN+rVV10": {"reaction_energy_eV": -1.45}, "notes_on_the_results": {"doubts": ["At 250 °C its product mostly falls back.", "Another proposed path, which might be lower, came to nothing in DFT."]}}, {"equation": "O–H* + HfCp₂Cl₂ → O–Hf(C₅H₅)Cl₂* + CpH", "r²SCAN+rVV10": {"reaction_energy_with_the_by_product_in_the_gas_eV": -1.41}}, {"equation": "HfCp₂Cl₂ → HfC₁₀H₁₀Cl* + Cl*", "doubts": ["Some of these results are doubtful; see the notes after them."], "r²SCAN+rVV10": {"reaction_energy_eV": -1.44}, "notes_on_the_results": {"doubts": ["At 250 °C its product mostly falls back.", "One of its bonds parts where no saddle was located, so its saddle is that of another stage."]}}]}}, "inhibitor_on_the_clean_surfaces": {"Ru(0001)": {"cell": "1.01 nm², 64 atoms before the gas, 3×3 k-points and 510 eV", "whole_molecule": {"held_by": "3 bonds between its C and the face's Ru and 1 bond between its N and the face's Ru", "shortest_distances_Å": {"its C to the face's Ru": 2.15, "its N to the face's Ru": 2.21}, "its_most_stretched_bond": "C–C, by 4%", "bader_charge_of_the_bound_molecule_e": -0.29, "binding_energy_eV": {"r²SCAN+rVV10": -3.48, "rev-vdW-DF2": -3.03, "optB88-vdW": -2.75, "spread": "0.73 eV (21%)"}, "vibrations": "calculated", "desorption": {"log10_prefactor_per_second_at_250_C": 19.0, "log10_rate_constant_per_second": {"r²SCAN+rVV10": [-22.2, -14.3, -8.9], "rev-vdW-DF2": [-16.8, -10.0, -5.3], "optB88-vdW": [-13.5, -7.2, -3.0], "spread": [8.7, 7.1, 5.9]}}}, "fastest_reaction_by_r²SCAN+rVV10_at_250_C": {"equation": "aniline → NHPh* + H*, by N–H scission", "doubts": ["Some of these results are doubtful; see the notes after them."], "sort": "scission of its N–H bond", "lengths_at_its_top_Å": {"N–H, parting": 1.45}, "bader_charge_of_the_gas's_atoms_at_its_end_e": -1.01, "reaction_energy_eV": {"r²SCAN+rVV10": -3.47, "rev-vdW-DF2": -3.03, "optB88-vdW": -2.73, "spread": "0.74 eV (21%)"}, "vibrations": "calculated and estimated", "log10_prefactor_per_second_at_250_C": 13.3, "notes_on_the_results": {"doubts": ["By r²SCAN+rVV10 at 250 °C its H could return within a second, so its rate holds only if that H is carried off.", "Its reaction energy is that of a lower form of the product, to which no way was calculated."]}}, "other_reactions": [{"equation": "aniline → C₆H₆N* + H*, by C–H scission", "r²SCAN+rVV10": {"reaction_energy_eV": -3.14}}]}, "HfO₂": {"cell": "1.19 nm², 105 atoms before the gas, 1×1 k-points and 540 eV", "whole_molecule": {"held_by": "1 bond between its N and the face's Hf and 1 hydrogen bond between its H and the face's O", "shortest_distances_Å": {"its N to the face's Hf": 2.45, "its H to the face's O": 1.93}, "bader_charge_of_the_bound_molecule_e": 0.05, "binding_energy_eV": {"rev-vdW-DF2": -1.18, "optB88-vdW": -1.42, "HSE06-D3(BJ)": -1.54}, "vibrations": "calculated", "desorption": {"log10_prefactor_per_second_at_250_C": 18.3, "log10_rate_constant_per_second": {"r²SCAN+rVV10": [3.1, 6.0, 8.0], "rev-vdW-DF2": [5.7, 8.1, 9.7], "optB88-vdW": [2.8, 5.8, 7.8], "HSE06-D3(BJ)": [4.7, 6.9], "ωB97M-V": [1.9, 5.1, 7.2]}}}, "fastest_reaction_by_r²SCAN+rVV10_at_250_C": {"equation": "OH* + aniline → NHPh* + H₂O", "sort": "condensation of its N–H with the face's O–H group", "lengths_at_its_top_Å": {"N–H, parting": 1.44, "H–O, forming": 1.11, "Hf–N, forming": 2.28}, "reaction_energy_with_the_by_product_in_the_gas_eV": {"r²SCAN+rVV10": 0.28, "rev-vdW-DF2": 0.39, "optB88-vdW": 0.29, "HSE06-D3(BJ)": 0.1, "ωB97M-V": 0.25, "spread": "0.29 eV (104%)"}, "desorption_barrier_of_the_by_product_eV": {"r²SCAN+rVV10": 0.63, "rev-vdW-DF2": 0.58, "optB88-vdW": 0.65, "HSE06-D3(BJ)": 0.58, "ωB97M-V": 0.6, "spread": "0.07 eV (11%)"}, "vibrations": "calculated", "log10_prefactor_per_second_at_250_C": 13.2}, "other_reactions": [{"equation": "aniline → aniline*, which only swaps a proton with the face", "doubts": ["Some of these results are doubtful; see the notes after them."], "r²SCAN+rVV10": {"reaction_energy_eV": -1.37}, "notes_on_the_results": {"doubts": ["At 250 °C its product mostly falls back.", "Its saddle is very loose, or another motion's.", "Bonds other than its own changed too, and the energies include that.", "Its product is the whole molecule again, so its energy is no scission's, and its rate is only that of the swap."]}}]}}, "inhibitor_layers": {"Ru(0001)": {"form": "a layer of C₆H₆N from aniline, held by N–Ru and C–Ru bonds (aniline → C₆H₆N* + ½ H₂)", "molecules_in_the_cell": 3, "molecules_per_nm2": 1.9, "height_Å": 2.6, "bonds_to_the_face": {"N–Ru": {"for_each_molecule": 1.0, "mean_Å": 2.14}, "C–Ru": {"for_each_molecule": 4.7, "mean_Å": 2.28}}, "share_of_the_face_hidden_from_above": 0.74, "widest_opening_from_above_Å": 3.6, "widest_opening_with_one_missing_Å": 6.8, "energy_of_adding_the_first_eV": {"r²SCAN+rVV10": -2.85, "rev-vdW-DF2": -2.47, "optB88-vdW": -2.26, "spread": "0.59 eV (21%)"}, "loss_by_H₂O": {"equation": "C₆H₆N* + H₂O → aniline + OH*", "doubts": ["Some of these results are doubtful; see the notes after them."], "note": "In r²SCAN+rVV10 its top is crossed far faster than this, and the rate is set by the escape of what leaves.", "reaction_energy_with_the_by_product_adsorbed_eV": {"rev-vdW-DF2": -0.86, "optB88-vdW": -0.87}, "reaction_energy_with_the_by_product_in_the_gas_eV": {"rev-vdW-DF2": 1.84, "optB88-vdW": 1.59}, "the_same_with_the_product_settled_to_a_lower_form_which_the_rates_do_not_use_eV": {"r²SCAN+rVV10": 1.93, "rev-vdW-DF2": 1.71}, "vibrations": "calculated", "notes_on_the_results": {"doubts": ["The layer is crowded, in that its weakest molecule gains 0.5 eV less than a lone one in r²SCAN+rVV10. Any one molecule's loss can relieve that, so a fast loss may only thin the layer."]}}}, "HfO₂": {"form": "a layer of C₆H₆N from aniline, held by N–Hf bonds, in place of some of the face's OH (aniline + OH* → C₆H₆N* + H₂O)", "molecules_in_the_cell": 5, "molecules_per_nm2": 4.2, "height_Å": 4.2, "bonds_to_the_face": {"N–Hf": {"for_each_molecule": 1.6, "mean_Å": 2.26}}, "share_of_the_face_hidden_from_above": 0.95, "widest_opening_from_above_Å": 1.2, "widest_opening_with_one_missing_Å": 2.3, "face's_protons_left_in_the_cell": {"O–H": 3}, "energy_of_adding_the_first_eV": {"r²SCAN+rVV10": 0.23, "rev-vdW-DF2": 0.34, "optB88-vdW": 0.24, "HSE06-D3(BJ)": 0.04, "ωB97M-V": 0.19, "spread": "0.30 eV (130%)"}, "loss_by_heat": {"equation": "C₆H₆N* + H* → aniline", "doubts": ["Some of these results are doubtful; see the notes after them."], "reaction_energy_with_the_by_product_in_the_gas_eV": {"r²SCAN+rVV10": 1.11, "rev-vdW-DF2": 0.84, "optB88-vdW": 1.06, "HSE06-D3(BJ)": 1.26, "ωB97M-V": 1.13, "spread": "0.42 eV (38%)"}, "vibrations": "calculated and estimated", "log10_rate_per_molecule_per_second": {"r²SCAN+rVV10": [4.8, 6.9], "rev-vdW-DF2": [4.3, 6.7, 8.0], "optB88-vdW": [0.9, 4.2, 6.4], "HSE06-D3(BJ)": [0.2, 3.6, 5.9], "ωB97M-V": [0.3, 3.7, 6.0]}, "notes_on_the_results": {"doubts": ["A stretch of its way has no located saddle, and a higher one may lie there.", "Its top has no imaginary vibration among the atoms that were moved, so it's very flat, or needs more of the face to move.", "The layer is crowded, in that its weakest molecule gains 0.5 eV less than a lone one in r²SCAN+rVV10. Any one molecule's loss can relieve that, so a fast loss may only thin the layer."]}}, "loss_by_H₂O": {"equation": "C₆H₆N* + H₂O → aniline + OH*", "doubts": ["Some of these results are doubtful; see the notes after them."], "reaction_energy_with_the_by_product_in_the_gas_eV": {"r²SCAN+rVV10": -0.2, "rev-vdW-DF2": -0.23, "optB88-vdW": -0.03, "HSE06-D3(BJ)": 0.04, "ωB97M-V": -0.04, "spread": "0.27 eV (135%)"}, "vibrations": "calculated", "notes_on_the_results": {"doubts": ["A stretch of its way has no located saddle, and a higher one may lie there.", "One of its bonds parts where no saddle was located, so its saddle is that of another stage.", "The layer is crowded, in that its weakest molecule gains 0.5 eV less than a lone one in r²SCAN+rVV10. Any one molecule's loss can relieve that, so a fast loss may only thin the layer."]}}, "notes_on_the_results": {"doubts": ["At 200 °C, with the inhibitor at 100 Pa and what it gives off at 0.1 Pa, this layer's free energy is about 1.2 eV a cell above that of the clean face, by r²SCAN+rVV10 and a lone molecule's thermal terms. So it would fill only with more of the inhibitor, or less of that gas."]}}}, "precursor_on_a_full_layer": {"Ru(0001)": {"cell": "1.57 nm², with 139 atoms in the slab and its layer, 2×2 k-points and a cutoff of 510 eV", "not_searched": ["The clean face's reaction HfCp₂Cl₂ → Hf(C₅H₅)Cl₂* + C₅H₅* wasn't searched here.", "The products of scission of its Hf–Cl bond didn't keep their bonds as DFT relaxed them."], "whole_molecule": {"held_by": "bonding of its Cl to the face's Ru", "shortest_distances_Å": {"its Cl to the face's Ru": 2.76}, "height_of_its_Hf_above_the_undisturbed_layer's_highest_heavy_atom_Å": 2.7, "bader_charge_of_the_bound_molecule_e": -0.05, "binding_energy_eV": {"r²SCAN+rVV10": -1.05, "rev-vdW-DF2": -0.82, "optB88-vdW": -1.05, "spread": "0.23 eV (22%)"}, "vibrations": "estimated", "desorption": {"log10_prefactor_per_second_at_250_C": 18.3, "log10_rate_constant_per_second": {"r²SCAN+rVV10": [6.4, 8.7, 10.2], "rev-vdW-DF2": [9.2, 10.9, 12.1], "optB88-vdW": [6.5, 8.7, 10.3], "spread": [2.8, 2.2, 1.9]}}}, "fastest_reaction_by_r²SCAN+rVV10_at_250_C": {"equation": "HfCp₂Cl₂ → C₁₀H₉Cl₂Hf* + H*, by C–H scission", "doubts": ["Some of these results are doubtful; see the notes after them."], "sort": "scission of one of its C–H bonds", "lengths_at_its_top_Å": {"C–H, parting": 1.48}, "reaction_energy_eV": {"r²SCAN+rVV10": -1.17, "rev-vdW-DF2": -0.76, "optB88-vdW": -0.83, "spread": "0.41 eV (35%)"}, "vibrations": "estimated", "log10_prefactor_per_second_at_250_C": 12.4, "notes_on_the_results": {"doubts": ["By r²SCAN+rVV10 at 250 °C its H could return within a second, so its rate holds only if that H is carried off."]}}, "other_reactions": [{"equation": "[C₆H₆N]* + HfCp₂Cl₂ → Cl* + [C₆H₆N]Hf(C₅H₅)₂Cl*, where the inhibitor's group is in square brackets", "r²SCAN+rVV10": {"reaction_energy_eV": -1.37}, "notes_on_the_results": {"doubts": ["At 250 °C its product mostly falls back."]}}]}, "HfO₂": {"note": "These take the layer as given, though r²SCAN+rVV10 doesn't show it to stay at 150 or 250 or 350 °C.", "cell": "1.19 nm², with 160 atoms in the slab and its layer, 1×1 k-points and a cutoff of 540 eV", "not_searched": ["The clean face's reaction HfCp₂Cl₂ → HfC₁₀H₁₀Cl* + Cl* wasn't searched here.", "The clean face's reaction HfCp₂Cl₂ → Hf(C₅H₅)₂Cl* + Cl* wasn't searched here."], "whole_molecule": {"held_by": "no bond or hydrogen bond, going by distances", "shortest_distances_Å": {"its Cl to an inhibitor's H": 2.75}, "height_of_its_Hf_above_the_undisturbed_layer's_highest_heavy_atom_Å": 1.6, "bader_charge_of_the_bound_molecule_e": 0.0, "binding_energy_eV": {"r²SCAN+rVV10": -0.74, "rev-vdW-DF2": -0.63, "optB88-vdW": -0.9, "HSE06-D3(BJ)": -0.79, "ωB97M-V": -0.87, "spread": "0.27 eV (36%)"}, "vibrations": "estimated", "desorption": {"log10_prefactor_per_second_at_250_C": 17.6, "log10_rate_constant_per_second": {"r²SCAN+rVV10": [10.2, 11.6, 12.6], "rev-vdW-DF2": [11.5, 12.7, "at once"], "optB88-vdW": [8.3, 10.1, 11.3], "HSE06-D3(BJ)": [9.6, 11.2, 12.2], "ωB97M-V": [8.7, 10.4, 11.5], "spread": [3.2, 2.6, null]}}}, "fastest_reaction_by_r²SCAN+rVV10_at_250_C": {"equation": "[C₆H₆N]* + HfCp₂Cl₂ → Cl* + [C₆H₆N]Hf(C₅H₅)₂Cl, where the inhibitor's group is in square brackets", "doubts": ["Some of these results are doubtful; see the notes after them."], "sort": "an attack at the N that anchors the inhibitor, with a ligand going to the face's Hf", "lengths_at_its_top_Å": {"Hf–Cl, parting": 2.58, "Hf–N, forming": 2.75, "Cl–Hf, forming": 2.59}, "reaction_energy_with_the_by_product_in_the_gas_eV": {"r²SCAN+rVV10": 0.23, "rev-vdW-DF2": 0.23, "optB88-vdW": 0.33, "HSE06-D3(BJ)": 0.26, "ωB97M-V": 0.27, "spread": "0.10 eV (43%)"}, "vibrations": "estimated", "log10_prefactor_per_second_at_250_C": 10.7, "notes_on_the_results": {"doubts": ["Its product is a lower form that another search met, perhaps at another place, and no path to that form was searched.", "Other bonds changed too, or an inhibitor was pushed up, and the energies include that."]}}}}, "precursor_on_a_layer_with_one_molecule_missing": {"Ru(0001)": {"cell": "1.57 nm², with 126 atoms in the slab and its layer, 2×2 k-points and a cutoff of 510 eV", "not_searched": ["No further reaction was searched, since in the learned potential the precursor reacts freely with the face itself."], "whole_molecule": {"held_by": "bonding of its Cl to the face's Ru and bonding of its Hf to the face's Ru", "shortest_distances_Å": {"its Hf to the face's Ru": 3.1, "its Cl to the face's Ru": 2.43}, "height_of_its_Hf_above_the_undisturbed_layer's_highest_heavy_atom_Å": 0.8, "bader_charge_of_the_bound_molecule_e": -0.22, "binding_energy_eV": {"r²SCAN+rVV10": -1.68, "optB88-vdW": -1.39}, "vibrations": "estimated", "desorption": {"log10_prefactor_per_second_at_250_C": 18.6, "log10_rate_constant_per_second": {"r²SCAN+rVV10": [-0.8, 3.0, 5.4], "rev-vdW-DF2": [3.8, 8.5], "optB88-vdW": [2.7, 5.8, 7.8]}}}, "fastest_reaction_by_r²SCAN+rVV10_at_250_C": {"equation": "HfCp₂Cl₂ → Hf(C₅H₅)₂Cl* + Cl*", "doubts": ["Some of these results are doubtful; see the notes after them."], "sort": "scission of its Hf–Cl bond", "lengths_at_its_top_Å": {"Hf–Cl, parting": 3.02}, "reaction_energy_eV": {"r²SCAN+rVV10": -2.19, "rev-vdW-DF2": -1.63, "optB88-vdW": -1.52, "spread": "0.67 eV (31%)"}, "vibrations": "estimated", "log10_prefactor_per_second_at_250_C": 12.7, "notes_on_the_results": {"doubts": ["Its saddle wasn't followed down to the reactants and the products."]}}, "other_reactions": [{"equation": "HfCp₂Cl₂ → its products* (Hf–Cl parted)", "doubts": ["Some of these results are doubtful; see the notes after them."], "r²SCAN+rVV10": {"reaction_energy_eV": -2.08}, "notes_on_the_results": {"doubts": ["No barrier was found.", "That nothing hinders its way from the gas is the learned potential's finding alone."]}}]}, "HfO₂": {"note": "These take the layer as given, though r²SCAN+rVV10 doesn't show it to stay at 150 or 250 or 350 °C.", "cell": "1.19 nm², with 149 atoms in the slab and its layer, 1×1 k-points and a cutoff of 540 eV", "not_searched": ["The clean face's reaction HfCp₂Cl₂ → HfC₁₀H₁₀Cl* + Cl* wasn't searched here.", "The clean face's reaction HfCp₂Cl₂ → Hf(C₅H₅)₂Cl* + Cl* wasn't searched here."], "whole_molecule": {"held_by": "no bond or hydrogen bond, going by distances", "shortest_distances_Å": {"its Cl to the face's H": 2.65}, "height_of_its_Hf_above_the_undisturbed_layer's_highest_heavy_atom_Å": 0.6, "bader_charge_of_the_bound_molecule_e": 0.0, "binding_energy_eV": {"r²SCAN+rVV10": -0.91, "rev-vdW-DF2": -0.77, "optB88-vdW": -1.11, "HSE06-D3(BJ)": -1.04, "ωB97M-V": -1.09, "spread": "0.34 eV (37%)"}, "vibrations": "estimated", "desorption": {"log10_prefactor_per_second_at_250_C": 17.6, "log10_rate_constant_per_second": {"r²SCAN+rVV10": [8.2, 10.0, 11.2], "rev-vdW-DF2": [9.8, 11.3, 12.3], "optB88-vdW": [5.8, 8.1, 9.6], "HSE06-D3(BJ)": [8.8, 10.2], "ωB97M-V": [5.9, 8.2, 9.7]}}}}}, "comparison": {"about": "These are calculated steps on ideal slabs, and no forecast of whether or where a film grows, even where the methods agree. A rule that we built on such steps called 22 of 50 published cases of selective deposition rightly (44%), where always saying “no selectivity” gets 25. What follows comes from the same states as the rates above. The precursor's uptake is how often an empty site gains it for at least a second. Where the bound molecule stays that long, every collision is assumed to count, less any that a calculated saddle before that state turns back. Otherwise it's the collisions times the chance of its likeliest reaction that leaves its central atom there. It has a range where a product can fall back or carry that atom off, or where the whole molecule, if it ignored its neighbours, would fill most sites but leaves within a second, as the further step that uses that state up takes a second or no time. Where r²SCAN+rVV10 has a by-product leave within that second, its calculated exit is the further step, and gives no range. By our own criterion the inhibitor stays where a lone molecule takes the layer's form within 100 s at 100 Pa, and then can't return to the gas within a second. A form that loses an H to a metal, or an acidic one to a bare metallic nitride's N or a metal's adsorbed O (whose hop to the metal is assumed), stays instead unless it's over 0.2 eV uphill in free energy, with that H adsorbed or gone as H₂ at 0.1 Pa, and always where we lack the H's energy. The layer is then taken to be complete, unless heat removes one of its molecules, or takes one over the top of a scission on a metal (other than a β hydrogen's), within a second, which may only thin it, and the precursor then has no rate. Nor has it where a form that wouldn't last crosses such a top, or loses one of two fragments other than H, sooner than it returns to the gas. Otherwise, where no form stays the surface is taken to be clean, though a few molecules may still break there, and where only another form does, whose layer wasn't calculated, the precursor has no rate. A layer is full by our own cut-off on what a further molecule gains, and a missing molecule's site is as it was before the inhibitor came. Further bonds, cross-links and reactions of a molecule's leftover ligands are left out, and only a few sorts of loss were searched. A form that has given off a by-product is assumed not to return, though on a hydroxylated oxide it might, by taking a neighbouring OH's proton.", "the_inhibitor's_fate": {"Ru(0001)": {"note": "These leave out its decomposition, which has no calculated rate.", "r²SCAN+rVV10": ["stays unless it decomposes", "stays unless it decomposes", "stays unless it decomposes"], "rev-vdW-DF2": ["stays unless it decomposes", "stays unless it decomposes", "stays unless it decomposes"], "optB88-vdW": ["stays unless it decomposes", "stays unless it decomposes", "stays unless it decomposes"]}, "HfO₂": {"r²SCAN+rVV10": ["thins or decomposes", "thins or decomposes", "thins or decomposes"], "rev-vdW-DF2": ["thins or decomposes", "thins or decomposes", "thins or decomposes"], "optB88-vdW": ["thins or decomposes", "thins or decomposes", "thins or decomposes"], "HSE06-D3(BJ)": ["thins or decomposes", "thins or decomposes", "thins or decomposes"], "ωB97M-V": ["reacts too slowly to stay", "thins or decomposes", "thins or decomposes"]}}, "log10_of_the_precursor's_uptake_on_Ru(0001)_over_that_on_HfO₂": {"without the inhibitor": {"r²SCAN+rVV10": [0.0, 0.1, 0.4], "rev-vdW-DF2": [0.8], "optB88-vdW": [0.0, 0.0, 0.1]}}, "at_250_C": {"the inhibitor": "By r²SCAN+rVV10, on Ru(0001) the inhibitor stays unless it decomposes, and on HfO₂ it thins or decomposes. On Ru(0001) one more molecule would still lower the free energy, by about 0.2 eV, so a real layer may be denser, and may block better. On Ru(0001) no rate is given for the layer's loss by heat. On HfO₂ heat removes a better-held molecule of the layer in very roughly 10^-5 s (C₆H₆N* + H* → aniline, +1.1 eV). What that leaves can differ from the calculated gap. On HfO₂ H₂O removes a better-held molecule of the layer in very roughly 10^-4 s (C₆H₆N* + H₂O → aniline + OH*, -0.2 eV). What that leaves can differ from the calculated gap.", "without the inhibitor": "By r²SCAN+rVV10, on Ru(0001) the precursor binds by 2.1 eV and stays, and is assumed to be taken up at every collision, which is an upper limit, as any barrier on its way in is left out. On HfO₂ the precursor is taken up by reacting (O–H* + HfCp₂Cl₂ → O–Hf(C₅H₅)₂Cl* + HCl), at about 10^4 s⁻¹. Its calculated uptake is within tenfold on the two by r²SCAN+rVV10 and optB88-vdW, but at least tenfold faster on Ru(0001) by rev-vdW-DF2. It's over 1 s⁻¹ on both by all 3 methods."}}, "run_times": {"about": "Measured hours of all the calculations that this pair draws on, most of which other records share. A card is a GPU.", "programs": ["dft", "dft", "PET-MAD-S 1.6.0", "simple-dftd3 1.7"], "r²SCAN+rVV10": {"core_hours": 1904.46, "card_hours": 0.62}, "rev-vdW-DF2": {"core_hours": 178.95}, "optB88-vdW": {"core_hours": 192.99}, "HSE06-D3(BJ)": {"core_hours": 64.3, "card_hours": 0.35}, "ωB97M-V": {"core_hours": 234.97, "card_hours": 0.78}, "searches, and other runs": {"core_hours": 761.07, "card_hours": 0.43}}}